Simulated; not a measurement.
{"formula": "YAg2CuF8", "space_group": "P-1", "property": "relaxed structure and formation energy", "method": {"name": "r²SCAN", "program": "dft", "known_error": "On oxides and halides in our tests, it missed measured formation enthalpies by 0.07 eV per atom and volumes by 1% on average. Its competing phases and elements may have used any of our builds. Put on one zero, their energies agreed within 0.13 meV per atom in nine of ten, but about one magnetic run in fifty ended in another state."}, "notes": ["A learned potential took the relaxation's first steps, and DFT finished it. No distortion of lower symmetry was looked for, except any that an order of spins or orbitals brings, so the crystal may be unstable against one.", "The hull is built from a list of measured and predicted phases of these elements, in the same method. Most of those were relaxed by a learned potential and then loosely by DFT, which in a few left the potential's cell as it was.", "In our tests the cohesive energies of 22 transition metals missed by 0.4 eV per atom on average, and a compound carries its elements' errors in proportion.", "The states at the Fermi level are averaged over about 0.1 eV.", "A label such as F1 counts that element's sites, in the structure's order.", "The formation energy is relative to fcc Ag, hcp Y (ferromagnetic in r²SCAN, unlike the real metal; the moments lower that metal by about 40 meV per Y atom), fcc Cu and F₂ molecules.", "Our list of phases has no other structure of this formula, so none was compared.", "Without a U, r²SCAN can turn an insulating oxide or halide with moments into a metal.", "r²SCAN can give a metal moments that are too large, or that the real one lacks, and can choose the wrong order."], "structure": {"cell": {"a": 3.895, "b": 5.316, "c": 7.86, "alpha": 87.85, "beta": 89.47, "gamma": 87.26}, "sites": [["Ag", "2i", 0.4775, 0.4789, 0.2683], ["Y", "1a", 0, 0, 0], ["Cu", "1b", 0, 0, 0.5], ["F", "2i", 0.02, 0.1332, 0.277], ["F", "2i", 0.0216, 0.3374, 0.8281], ["F", "2i", 0.3764, 0.761, 0.4673], ["F", "2i", 0.4995, 0.7859, 0.9454]], "relaxed_in": "r²SCAN", "before_relaxation": {"source": "a calculated one from the Alexandria database", "space_group": "P-1", "cell": {"a": 3.96, "b": 5.461, "c": 7.966, "alpha": 87.62, "beta": 89.38, "gamma": 87.03}, "sites": [["Ag", "2i", 0.4803, 0.4805, 0.267], ["Y", "1a", 0, 0, 0], ["Cu", "1b", 0, 0, 0.5], ["F", "2i", 0.0201, 0.1319, 0.2788], ["F", "2i", 0.0225, 0.3341, 0.8309], ["F", "2i", 0.3614, 0.7607, 0.4636], ["F", "2i", 0.4986, 0.793, 0.9421]]}}, "values": {"formation_energy_eV_per_atom": -2.427, "energy_above_hull_meV_per_atom": 68, "cohesive_energy_eV_per_atom": 4.16, "band_gap_eV": 0.0, "states_at_fermi_level_per_eV_per_atom": 0.35, "unenhanced_sommerfeld_coefficient_mJ_per_K2_per_mol_of_atoms": 0.83, "density_g_per_cm3": 5.32, "volume_Å3_per_atom": 13.54, "magnetic_order": "ferrimagnetic", "kind_of_order_is_decided_in_this_method": true, "net_moment_μB_per_formula_unit": 0.0, "dimensions_of_bonding": 3, "is_polar": false, "nearest_neighbours_Å": {"Cu–F": 1.87, "Y–F": 2.21, "Ag–F": 2.23}, "neighbours": {"Ag": "7 F at 2.23 to 2.73 Å [1 more F at 2.97 Å]", "Y": "8 F at 2.21 to 2.35 Å [YF₈ cube]", "Cu": "4 F (2 at 1.87 and 2 at 1.92 Å) [CuF₄ square, angles 86 to 94°]", "F1": "1 Cu at 1.87 Å, 1 Y at 2.32 Å and 2 Ag at 2.62 and 2.73 Å", "F2": "1 Y at 2.21 Å and 2 Ag at 2.26 and 2.33 Å", "F3": "1 Cu at 1.92 Å and 2 Ag at 2.23 and 2.45 Å", "F4": "1 Ag at 2.23 Å and 2 Y at 2.25 and 2.35 Å"}, "shortest_distances_of_other_pairs_Å": {"Ag–Cu": 3.63, "Ag–Ag": 3.66, "Ag–Y": 3.84, "Y–Y": 3.9, "Cu–Cu": 3.9, "Y–Cu": 3.93}, "lowest_mixture_of_other_formulas": [{"formula": "Ag3CuF6", "space_group": "P2_1/c", "share_of_atoms": 0.417, "formation_energy_eV_per_atom": -1.444, "structure_is_from": "OQMD"}, {"formula": "YF3", "space_group": "Pnma", "share_of_atoms": 0.333, "formation_energy_eV_per_atom": -4.486, "structure_is_from": "the Materials Project"}, {"formula": "Ag3CuF8", "space_group": "R-3m", "share_of_atoms": 0.167, "formation_energy_eV_per_atom": -1.467, "structure_is_by_analogy": true}, {"formula": "CuF2", "space_group": "P2_1/c", "share_of_atoms": 0.083, "formation_energy_eV_per_atom": -1.833, "structure_is_from": "the Materials Project"}], "energy_above_that_mixture_meV_per_atom": 68}, "notes_on_the_results": {"notes": ["Through its 7 F, Ag shares edges with 3 Ag, 2 Y and 1 Cu, and corners with 2 Y and 2 Cu. Through its 8 F, Y shares edges with 4 Ag and 2 Y, and corners with 4 Ag and 2 Cu. Through its 4 F, Cu shares edges with 2 Ag, and corners with 4 Ag and 2 Y.", "Its Fermi level lies about 0.2 eV below a gap of about 1.1 eV, with 1 hole between them for every 12 atoms."]}, "run_times": {"relaxation_and_ground_state": ["The learned potential PET-MAD, first guess at the structure, which DFT may not use (12 atoms): 11 s on 4 vCPUs (Intel Xeon).", "r²SCAN single point, 2 runs (12 atoms): 10 s (120 k-points, light settings) and 22 s (60 k-points, spin-polarised) on 4 vCPUs (AMD EPYC).", "r²SCAN single point, 23 runs (spin-polarised): from 9 s (12 atoms, 120 k-points, light settings) to 85 s (24 atoms, 300 k-points) on 16 vCPUs (AMD EPYC), summing to 8.4 min.", "r²SCAN relaxation (12 atoms, 240 k-points, spin-polarised, 8 steps): 48 s on 16 vCPUs (AMD EPYC).", "r²SCAN single point, 2 runs (spin-polarised, light settings): 24 s (24 atoms, 60 k-points) and 38 s (12 atoms, 120 k-points) on 16 vCPUs (AMD EPYC).", "r²SCAN single point with band energies, 2 runs (12 atoms, 600 k-points, spin-polarised): 51 s (bands at 52 k-points) and 66 s (bands at 682 k-points) on 16 vCPUs (AMD EPYC).", "Together these used 3.3 vCPU-hours."]}}